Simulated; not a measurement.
{"formula": "Y2Ni7", "space_group": "P6_3/mmc", "property": "electric field gradients and quadrupole couplings", "method": {"name": "r²SCAN", "program": "our DFT code", "known_error": "In our tests on 74 crystals, none a known magnet or with a U, 83 quadrupole couplings lay typically 10% from the measured ones, but small ones can be far off, and in four salts with nearly degenerate d orbitals Fe's Mössbauer splittings were mostly 1.6 to 3 times too large."}, "notes": ["The gradients are for atoms at rest. Vzz is the tensor's principal value of largest size. A coupling is the size of eQVzz/h, for the isotope's tabulated quadrupole moment Q (Stone, IAEA, INDC(NDS)-0833, 2021). A site's number counts its element's sites in the structure's order.", "The gradients are those of the magnetic state, whose order, uneven filling of the orbitals or slight distortion can give a site a gradient or an asymmetry that the structure's symmetry forbids. Where it makes a site's atoms differ, the largest is given. An NQR line leaves out the hyperfine field of that order, which would split it."], "caution": "Some of these results are doubtful; see the notes after them.", "structure": {"cell": {"a": 4.897, "c": 23.954}, "sites": [["Y", "4f", "1/3", "2/3", 0.0296], ["Y", "4f", "1/3", "2/3", 0.1743], ["Ni", "2a", 0, 0, 0], ["Ni", "4e", 0, 0, 0.1678], ["Ni", "4f", "1/3", "2/3", 0.6676], ["Ni", "6h", 0.8333, 0.6666, 0.25], ["Ni", "12k", 0.1669, 0.3338, 0.5863]], "relaxed_in": "r²SCAN", "starting_structure": "a calculated one from the Materials Project"}, "values": {"sites": {"Y1": {"Vzz_1e21_V_per_m2": 0.52, "asymmetry": 0.0}, "Y2": {"Vzz_1e21_V_per_m2": 7.12, "asymmetry": 0.0}, "Ni1": {"Vzz_1e21_V_per_m2": -3.25, "asymmetry": 0.0, "Vzz_axis": "along c", "isotope": "61Ni", "quadrupole_coupling_size_MHz": 12.7, "highest_NQR_line_MHz": 6.37}, "Ni2": {"Vzz_1e21_V_per_m2": 1.3, "asymmetry": 0.0, "Vzz_axis": "along c", "isotope": "61Ni", "quadrupole_coupling_size_MHz": 5.08, "highest_NQR_line_MHz": 2.54}, "Ni3": {"Vzz_1e21_V_per_m2": 0.2, "asymmetry": 0.0, "Vzz_axis": "along c", "isotope": "61Ni", "quadrupole_coupling_size_MHz": 0.789, "highest_NQR_line_MHz": 0.395}, "Ni4": {"Vzz_1e21_V_per_m2": -1.72, "asymmetry": 0.82, "Vzz_axis": "at right angles to c", "isotope": "61Ni", "quadrupole_coupling_size_MHz": 6.72, "highest_NQR_line_MHz": 3.71}, "Ni5": {"Vzz_1e21_V_per_m2": -3.09, "asymmetry": 0.73, "Vzz_axis": "at 44° to its shortest bond (to Ni)", "isotope": "61Ni", "quadrupole_coupling_size_MHz": 12.1, "highest_NQR_line_MHz": 6.57}}}, "ground_state": {"method": "r²SCAN", "program": "our DFT code", "energy_above_hull_meV_per_atom": 0, "magnetic_order": "ferromagnetic", "kind_of_order_is_decided_in_this_method": false}, "notes_on_the_results": {"notes": ["At Ni3, a coarser mesh of k-points changes the gradient by 16%.", "By Löwdin's projections, Ni1's d orbitals hold 8.87 electrons, and dxy + dx²−y² − (dxz + dyz)/2 − dz² is +0.11, with z along the axis of Vzz; Ni4's d orbitals hold 8.83 electrons, and dxy + dx²−y² − (dxz + dyz)/2 − dz² is +0.10, with z along the axis of Vzz; Ni5's d orbitals hold 8.86 electrons, and dxy + dx²−y² − (dxz + dyz)/2 − dz² is +0.08, with z along the axis of Vzz. These counts move charge from anions to cations, so they compare only between sites with like neighbours, and to about 0.03 electron. A positive imbalance makes Vzz more positive, but uneven p orbitals, which aren't counted, often outweigh it.", "The gradient at Ni1, Ni2, Ni3, Ni4 and Ni5 is less sure than the known error says. In our repeats of gradients over 0.3 × 10²¹ V/m² that passed our other checks, our DFT code's and VASP's sizes differed by over a quarter at 17 of 48 sites of Ni and 12 of 44 of Ir, against 4% of all others.", "At Y1 and Y2, a coarser mesh of k-points may change the gradient by up to a quarter, or by 0.04 × 10²¹ V/m² where it is small.", "Where the asymmetry is near 1, Vzz's sign and axis say little.", "The remaining notes are on the crystal's structure and ground state.", "The magnetic order is undecided, since the lowest states are too close to rank with confidence. DFT often gives a metal weak moments that the real one lacks, so this one's may not be real."]}, "run_times": {"this_property": ["Our DFT code, r²SCAN single point with electric field gradients, 2 runs (36 atoms, spin-polarised): 2.7 min (162 k-points) and 4.5 min (363 k-points) on 16 vCPUs.", "Our DFT code, r²SCAN single point (36 atoms, 400 k-points, spin-polarised): 4.5 min on 16 vCPUs (AMD EPYC).", "Together these used 3.1 vCPU-hours."]}}